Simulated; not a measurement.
{"material": "amorphous SiO₂/largely crystalline HfO₂ with an oxide layer of 50% Gd and 50% Y", "family": "dipole layers between amorphous silica and largely crystalline hafnia", "design": {"dopant": "Y", "codopant": "Gd", "share": 50}, "added_cations_1e14_per_cm2": {"Gd": 3.63, "Y": 3.63}, "method": "Learned potentials made this structure. NEP89 quenched the two films, and PET-MAD relaxed them, and then, with every mass set to 25 u, melted the middle of the stack at 5000 K, held it at 3200 K for 4.5 ps, cooled it to 1400 K in 9 ps and then to 100 K, and relaxed it. r²SCAN in VASP at 420 eV (PAW, Γ point, dipole correction) then relaxed it for up to 12 steps, towards 0.12 eV/Å. Atoms tagged 0 stayed where the potentials put them, and those tagged 2 moved as one body. A threshold shift is the vacuum step of a blank, which is the same stack with a layer of HfO₂, less this stack's. The learned potential is poor for open 4f shells, so it melted Y in place of Gd, and only the DFT relaxation tells the two apart. There Gd is trivalent, with its 4f electrons held in the core, so their levels are left out of the gap. Our DFT code has no PAW file of Eu, Gd or Yb with 4f in the core, so VASP calculated these cells. The undoped ones are our DFT code's.", "check_against_measurements": "This method missed its check: for six elements, differences between mean shifts were 0.32 V off, where 0.25 was allowed and predicting no change gives 0.44. That supports a large change's direction, and not its size. The other quantities are unchecked. Measured with Gd alone, in other stacks: about −0.35 V from a cap of unknown dose, though +0.11 V without the gate's silicon overlayer (Caraveo-Frescas et al., Applied Physics Letters, 2012). Measured with Y alone, in other stacks: −0.14 V for 0.1 nm of its oxide, and −0.22 V for 0.7 nm (Zheng et al., IEEE Transactions on Electron Devices, 2022).", "limits": "There is no silicon channel, gate metal or fixed charge, and the layer was put at the interface by hand. The potentials have no explicit long-range electrostatics. PET-MAD's energies favour large dipoles more than r²SCAN's do, so it probably exaggerates differences between layers. The slab's free faces can set its gap. The melt's height is fixed by an assumed volume for each oxide, which the added thickness mostly repeats.", "note": "This is one small glass. Its step scatters from glass to glass by 0.6 to 1.2 V, depending on the layer, so only the mean of many is a prediction. A state's shares are of its weight inside VASP's PAW spheres, and another division would give other shares.", "zero_of_the_shifts": "The blank only adds HfO₂ to HfO₂, which should shift nothing, yet its vacuum step lies 0.26 ± 0.05 V from that of the stack with no layer, for an unknown cause. So the zero of these shifts is unsure by about that much, and those from the blank were mostly more negative than the measured ones.", "threshold_shift_of_all_cells_V": {"mean": -0.5, "standard_error": 0.072, "cells": 128, "mean_from_the_stack_with_no_layer": -0.236}, "r2SCAN": {"vacuum_step_hafnia_less_silica_eV": -1.638, "slab_gap_eV": 3.47, "highest_filled_state_shares": {"O": 0.92, "Si": 0.0, "Hf": 0.03, "Gd": 0.0, "Y": 0.04}, "lowest_empty_state_shares": {"O": 0.14, "Si": 0.0, "Hf": 0.79, "Gd": 0.07, "Y": 0.0}, "threshold_shift_V": 0.622, "largest_force_left_eV_per_angstrom": 0.219, "dopants": {"Gd": {"effective_coordination_number": 4.96, "oxygen_bond_angstrom": 2.27, "share_of_its_oxygens_on_Si": 0.5, "share_of_its_oxygens_on_Hf": 0.61}, "Y": {"effective_coordination_number": 5.08, "oxygen_bond_angstrom": 2.237, "share_of_its_oxygens_on_Si": 0.44, "share_of_its_oxygens_on_Hf": 0.56}}, "Si_O_Si_bridges": 42, "oxygens_on_one_Si": 12, "O_O_bonds": 0}, "structure_from_the_learned_potentials": {"cell_angstrom": [10.5, 10.5, 29.0], "elements": "O Si O O O Si Si Si Si O O Si O O O O Si O O O O O O Si O Si O O O O O Si O O O O Si O O Si O O Si O Si Si O O O Si Si Si Si O Si Si O Si O O O Si Si O O O O O O O O O O Hf O O O Hf Hf Hf O O O Hf O O O O Hf Hf Hf Hf O Hf Hf O O O O O Hf Hf O O O Hf Hf Hf O O O O O O O Hf O O O O O O O Hf O O Hf Hf Hf O O Hf O O O O Hf O O O O O O Hf O O O Gd O O Y O Gd O O Gd Y Gd O Y O O Y O", "tags": "10011101111111000001100011010111011110101011100001010001110100000111000122221112212121111111212211222121222122221112111221121212211122112211221211111111111111111111", "positions_angstrom": [[3.262, 1.772, 12.601], [4.524, 10.298, 5.689], [1.972, 4.996, 6.235], [3.221, 10.463, 9.675], [2.284, 5.593, 10.569], [3.198, 4.14, 15.219], [3.104, 3.962, 6.806], [9.905, 6.052, 13.521], [5.73, 8.706, 11.208], [1.026, 9.233, 9.374], [8.754, 6.228, 12.436], [2.096, 9.621, 10.528], [0.83, 2.603, 12.266], [7.478, 2.54, 9.832], [4.598, 0.019, 7.327], [3.506, 0.895, 5.026], [0.924, 6.164, 6.701], [7.426, 4.479, 6.082], [9.435, 8.549, 8.399], [0.841, 6.091, 12.638], [8.682, 1.491, 11.979], [1.912, 10.171, 6.631], [0.801, 6.593, 8.27], [9.848, 1.529, 6.034], [4.84, 8.207, 12.52], [7.239, 6.1, 11.84], [3.828, 8.836, 5.465], [10.083, 2.09, 9.872], [4.62, 3.964, 6.138], [10.4, 4.508, 10.764], [4.124, 3.83, 10.953], [0.202, 7.886, 9.096], [3.237, 8.404, 7.984], [2.391, 5.494, 15.356], [6.853, 7.512, 11.159], [3.695, 4.203, 13.592], [1.704, 1.275, 12.711], [7.57, 10.186, 7.283], [5.66, 2.735, 12.906], [2.565, 8.672, 6.51], [1.439, 0.139, 11.61], [9.697, 3.078, 6.44], [0.541, 3.024, 10.708], [6.377, 5.567, 13.102], [4.163, 3.109, 12.43], [2.15, 1.126, 5.909], [9.974, 0.565, 7.347], [9.91, 5.659, 6.317], [6.497, 2.114, 6.67], [2.985, 4.277, 9.847], [7.138, 0.727, 6.099], [8.646, 1.536, 10.383], [8.919, 4.444, 6.788], [8.658, 4.427, 8.407], [4.135, 9.626, 8.612], [7.355, 4.08, 9.328], [5.185, 8.858, 9.632], [0.714, 5.866, 11.015], [6.092, 4.233, 8.285], [1.174, 0.852, 14.171], [2.488, 2.455, 6.805], [8.942, 10.105, 8.165], [6.124, 3.7, 6.741], [1.508, 7.546, 6.027], [8.492, 1.073, 5.254], [7.224, 5.026, 10.612], [8.548, 0.111, 9.642], [10.4, 7.133, 10.487], [3.309, 4.565, 8.271], [6.03, 0.002, 5.153], [0.724, 1.404, 5.177], [1.922, 3.067, 9.876], [3.627, 2.861, 22.156], [5.377, 3.977, 22.437], [0.13, 5.387, 21.955], [5.37, 5.348, 23.906], [1.303, 7.644, 16.661], [7.163, 0.307, 19.753], [7.043, 5.636, 19.823], [7.13, 1.394, 23.547], [7.127, 0.138, 21.965], [8.76, 1.45, 20.098], [1.876, 0.098, 23.919], [5.345, 8.037, 18.258], [7.124, 8.111, 22.148], [5.104, 4.318, 20.083], [0.012, 9.161, 18.518], [4.468, 0.649, 15.688], [2.014, 8.461, 18.252], [3.886, 0.306, 19.83], [8.831, 8.019, 18.76], [0.184, 5.697, 19.945], [3.615, 5.388, 21.955], [9.016, 2.912, 18.58], [8.88, 3.976, 22.44], [8.874, 5.351, 23.907], [3.508, 1.768, 18.385], [7.265, 4.222, 18.424], [8.882, 0.098, 23.917], [5.377, 0.099, 23.92], [5.374, 9.229, 22.447], [3.512, 5.831, 19.926], [3.624, 0.137, 21.963], [0.247, 1.75, 18.619], [0.129, 2.861, 22.158], [3.62, 6.639, 23.541], [1.877, 3.978, 22.444], [0.002, 0.244, 19.799], [0.129, 0.139, 21.959], [0.123, 8.113, 22.151], [5.381, 2.541, 23.966], [1.869, 7.792, 23.97], [5.326, 7.959, 16.334], [5.551, 1.516, 19.951], [3.849, 9.506, 18.303], [3.628, 1.392, 23.547], [2.653, 8.588, 14.256], [9.189, 4.176, 20.188], [9.888, 3.625, 16.884], [1.88, 2.541, 23.974], [5.375, 7.789, 23.969], [7.16, 6.977, 18.28], [7.395, 9.583, 18.011], [7.122, 6.642, 23.536], [10.031, 6.365, 18.16], [7.12, 5.387, 21.951], [2.883, 1.231, 16.575], [8.875, 9.229, 22.443], [0.129, 1.39, 23.547], [8.812, 6.762, 20.32], [5.355, 6.796, 20.047], [7.659, 0.425, 16.258], [7.131, 2.862, 22.153], [8.87, 7.791, 23.968], [5.483, 9.483, 20.241], [1.884, 4.488, 20.198], [1.873, 9.229, 22.444], [3.622, 8.112, 22.157], [9.523, 0.353, 15.851], [1.946, 9.987, 20.153], [1.874, 5.349, 23.917], [8.878, 2.542, 23.974], [8.759, 9.426, 20.312], [0.123, 6.643, 23.54], [4.626, 3.888, 16.042], [6.877, 10.023, 14.708], [1.799, 10.164, 16.845], [6.328, 4.024, 14.554], [9.846, 4.653, 14.345], [2.178, 2.907, 15.599], [0.378, 5.711, 16.221], [3.595, 6.901, 18.223], [10.07, 2.462, 15.034], [10.085, 7.202, 14.641], [2.472, 8.258, 11.243], [6.964, 0.951, 13.041], [0.774, 9.187, 15.173], [5.454, 3.004, 18.348], [7.686, 2.247, 15.016], [3.023, 7.062, 12.865], [1.728, 7.088, 19.911], [7.337, 1.682, 17.918], [4.778, 9.172, 14.744], [6.247, 10.152, 11.626]]}, "structure_after_r2SCAN": {"cell_angstrom": [10.5, 10.5, 29.0], "elements": "O Si O O O Si Si Si Si O O Si O O O O Si O O O O O O Si O Si O O O O O Si O O O O Si O O Si O O Si O Si Si O O O Si Si Si Si O Si Si O Si O O O Si Si O O O O O O O O O O Hf O O O Hf Hf Hf O O O Hf O O O O Hf Hf Hf Hf O Hf Hf O O O O O Hf Hf O O O Hf Hf Hf O O O O O O O Hf O O O O O O O Hf O O Hf Hf Hf O O Hf O O O O Hf O O O O O O Hf O O O Gd O O Y O Gd O O Gd Y Gd O Y O O Y O", "tags": "10011101111111000001100011010111011110101011100001010001110100000111000122221112212121111111212211222121222122221112111221121212211122112211221211111111111111111111", "positions_angstrom": [[3.458, 2.077, 12.434], [4.524, 10.298, 5.689], [1.972, 4.996, 6.235], [3.234, 10.476, 9.664], [2.33, 5.645, 10.544], [3.354, 4.55, 14.986], [3.104, 3.962, 6.806], [9.876, 6.298, 13.38], [5.716, 8.775, 11.16], [0.995, 9.324, 9.39], [8.825, 6.5, 12.224], [2.092, 9.692, 10.54], [0.868, 2.707, 12.301], [7.53, 2.626, 9.931], [4.598, 0.019, 7.327], [3.506, 0.895, 5.026], [0.924, 6.164, 6.701], [7.426, 4.479, 6.082], [9.435, 8.549, 8.399], [0.85, 6.092, 12.604], [8.763, 1.471, 11.963], [1.912, 10.171, 6.631], [0.801, 6.593, 8.27], [9.848, 1.529, 6.034], [4.846, 8.067, 12.35], [7.302, 6.323, 11.697], [3.828, 8.836, 5.465], [10.171, 2.117, 9.87], [4.62, 3.964, 6.138], [10.443, 4.554, 10.694], [4.334, 4.024, 10.818], [0.236, 7.932, 9.081], [3.237, 8.404, 7.984], [2.575, 5.936, 15.118], [6.968, 7.746, 11.024], [3.636, 4.567, 13.327], [1.956, 1.493, 12.651], [7.57, 10.186, 7.283], [5.802, 3.194, 12.948], [2.565, 8.672, 6.51], [1.591, 0.296, 11.646], [9.697, 3.078, 6.44], [0.604, 3.082, 10.709], [6.506, 5.854, 13.014], [4.337, 3.451, 12.349], [2.15, 1.126, 5.909], [9.974, 0.565, 7.347], [9.91, 5.659, 6.317], [6.497, 2.114, 6.67], [3.064, 4.345, 9.844], [7.138, 0.727, 6.099], [8.723, 1.584, 10.372], [8.919, 4.444, 6.788], [8.658, 4.427, 8.407], [4.135, 9.626, 8.612], [7.354, 4.137, 9.332], [5.25, 8.952, 9.586], [0.768, 5.907, 10.972], [6.092, 4.233, 8.285], [1.615, 1.145, 14.196], [2.488, 2.455, 6.805], [8.942, 10.105, 8.165], [6.124, 3.7, 6.741], [1.508, 7.546, 6.027], [8.492, 1.073, 5.254], [7.228, 5.186, 10.533], [8.55, 0.172, 9.623], [10.474, 7.189, 10.471], [3.309, 4.565, 8.271], [6.03, 0.002, 5.153], [0.724, 1.404, 5.177], [2.044, 3.096, 9.985], [3.745, 3.398, 21.806], [5.495, 4.514, 22.087], [0.248, 5.924, 21.605], [5.488, 5.885, 23.556], [1.381, 7.969, 16.443], [7.252, 0.77, 19.454], [7.182, 6.059, 19.464], [7.248, 1.931, 23.196], [7.246, 0.675, 21.614], [8.863, 1.913, 19.801], [1.994, 0.635, 23.568], [5.471, 8.402, 17.864], [7.242, 8.648, 21.797], [5.257, 4.777, 19.767], [0.131, 9.541, 18.236], [4.541, 0.959, 15.119], [2.15, 8.873, 17.952], [3.998, 0.726, 19.453], [8.937, 8.456, 18.466], [0.304, 6.162, 19.625], [3.733, 5.925, 21.605], [9.094, 3.331, 18.3], [8.999, 4.513, 22.09], [8.992, 5.888, 23.557], [3.653, 2.063, 17.913], [7.38, 4.65, 18.039], [9.0, 0.636, 23.566], [5.496, 0.636, 23.57], [5.493, 9.766, 22.097], [3.638, 6.285, 19.584], [3.742, 0.674, 21.613], [0.317, 2.141, 18.285], [0.248, 3.398, 21.807], [3.739, 7.176, 23.19], [1.996, 4.516, 22.093], [0.103, 0.66, 19.468], [0.247, 0.676, 21.609], [0.241, 8.65, 21.8], [5.499, 3.078, 23.616], [1.988, 8.329, 23.62], [5.464, 8.232, 15.97], [5.632, 1.966, 19.619], [4.023, 9.856, 18.003], [3.747, 1.929, 23.196], [2.792, 8.856, 14.097], [9.256, 4.665, 19.862], [10.027, 3.99, 16.634], [1.998, 3.078, 23.624], [5.493, 8.326, 23.618], [7.308, 7.383, 17.944], [7.482, 9.975, 17.742], [7.24, 7.179, 23.186], [10.094, 6.756, 17.856], [7.238, 5.924, 21.601], [3.004, 1.519, 16.08], [8.993, 9.766, 22.093], [0.247, 1.927, 23.197], [8.937, 7.238, 20.016], [5.485, 7.232, 19.664], [7.879, 0.735, 16.045], [7.249, 3.399, 21.803], [8.989, 8.328, 23.617], [5.607, 9.971, 19.954], [1.997, 4.946, 19.862], [1.991, 9.766, 22.094], [3.741, 8.649, 21.806], [9.732, 0.613, 15.566], [2.066, 10.44, 19.81], [1.992, 5.886, 23.567], [8.997, 3.079, 23.623], [8.865, 9.906, 19.981], [0.241, 7.18, 23.19], [4.807, 4.308, 15.738], [7.039, 10.303, 14.594], [1.956, 10.486, 16.605], [6.803, 4.463, 14.575], [9.571, 4.957, 14.242], [2.309, 3.366, 15.414], [0.502, 6.031, 16.009], [3.703, 7.293, 17.873], [10.247, 2.73, 14.801], [10.177, 7.485, 14.429], [2.406, 8.323, 11.256], [6.906, 1.266, 12.957], [0.906, 9.471, 14.95], [5.511, 3.416, 18.002], [7.897, 2.485, 14.837], [3.005, 7.122, 12.909], [1.855, 7.52, 19.6], [7.458, 2.078, 17.628], [4.944, 9.404, 14.313], [5.994, 10.21, 11.833]]}, "run_times": ["melt and quench of 2 cells with the learned potential PET-MAD, 64 runs (164 atoms): 1,919 to 4,267 s each on 4 vCPUs (AMD EPYC, Intel Xeon).", "r²SCAN relaxation in VASP, 128 runs (164 atoms): 941 to 3,904 s each on 16 vCPUs (AMD EPYC, Intel Xeon).", "HSE06 single point in VASP, 4 runs (164 atoms): 1,253 to 2,311 s each on 16 vCPUs (AMD EPYC, Intel Xeon)."]}